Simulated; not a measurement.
{"material": "Im-3m Cr(100) on P6₃mc CdBr₂(0001) [4H polytype]", "family": "metals on semiconductors and insulators", "design": {"substrate": "CdBr2", "film": "Cr", "fit": 1}, "method": "One abrupt interface between two stoichiometric slabs in vacuum, at 0 K, with the film strained to the substrate. Indices are on the axes of each space group's standard setting. Each crystal was relaxed beforehand in r²SCAN+rVV10 in VASP. The learned potential PET-MAD ranked its faces and endings, and with D3 chose the arrangement, and but for magnetic metals and some other magnets set the film's thinning and inner displacements and each slab's far face, which DFT holds as they are. r²SCAN+rVV10 in our DFT code (PAW, 480 eV, dipole correction) relaxed up to 6 Å on each side of the interface, and the same atoms of each slab alone, for up to three pairs of endings. The values are those of the pair with the highest work of separation less the cost of its two cuts, which is the potential's less what the bare slabs gain in DFT. Band edges are those of the unstrained bulk crystals in HSE06, plus any spin–orbit shift from r²SCAN in VASP, lined up by the atoms' potentials in each slab's middle, and followed to the interface along any field there.", "check_against_measurements": {"summary": "The barriers were compared with published measurements on 249 pairs, whatever face was measured and with a pair's two barriers related by its measured gap, and were 0.45 eV off for electrons and 0.53 for holes (root mean square), with the largest misses on wide gaps. Their differences between two substrates under one metal beat predicting none, though for electrons only narrowly without the gaps of over 5 eV, but those between two metals on one substrate didn't: they were 0.44 eV off against 0.38, though 70% of those measured at 0.2 eV or more had the right sign. The works were compared with those of 62 pairs, mostly from liquid drops on ceramics or glass and then raised by 28% (the median by which the solid metals' calculated surface energies exceed their liquids' measured surface tensions), and were 0.76 J/m² too high on average, most of all on nitrides, SiC and diamond, and their differences were worse than predicting none (1.04 against 0.54 J/m²). The dipole is unchecked. Where two metals' barriers were calculated to differ by 0.65 eV or more, the measured difference was typically a third of that, so a ranking of metals is the calculation's, and may not hold in real contacts. The 25 electron barriers that were calculated at 0.6 eV or less, with 1.5 eV or more for holes, were 0.5 eV too low on average. About a fifth of the library was added after this comparison: most of its magnets, ordered alloys and semimetals, every crystal of over 24 atoms, and those with Pr, Nd or a noble gas. Eleven electron barriers with those metals, seven of them Cr's, were then 0.77 eV off, or 0.43 without Cr on BN, which was 2.2 eV too low. Three more were stopped unfinished.", "properties": {"electron barrier": {"bar": "missed, with an error in a change of substrate of 0.63 eV, against a bar of 0.40 and 1.31 for predicting no change", "least_change_taken_as_resolved": "0.65 eV"}, "hole barrier": {"bar": "missed, with an error in a change of substrate of 0.80 eV, against a bar of 0.40 and 1.71 for predicting no change", "least_change_taken_as_resolved": "0.8 eV"}}, "failed": {"a barrier's change between two metals on one substrate": "an error of 0.44 eV, against a bar of 0.40 and 0.38 for predicting no change", "work of separation": "an error in a change of 1.04 J/m², against a bar of 0.45 and 0.54 for predicting no change"}}, "known_limit": "Against measurements of liquid metals on crystals with a gap, this method's works of separation did worse than predicting no change. They are those of ideal, clean faces, and can be many times the measured ones, above all on diamond, SiC and nitrides.", "warnings": ["r²SCAN makes chromium's moments several times too large, and its real order is a spin-density wave, so these values needn't be real chromium's.", "Chromium's calculated lattice constant is 2.3% over the measured one, so the strains aren't real chromium's.", "Nothing tests how far the two crystals would react in time, or whether this interface could be grown. Other faces, endings or oxygen contents can give very different values."], "substrate": {"formula": "CdBr2", "space_group": "P6_3mc", "lattice_lengths_A": [3.99, 3.99, 12.612], "face": "(0001)", "cells_in_the_ending": 1, "outer_planes_before_relaxing": "Br, Cd at 1.6 Å", "on_the_relaxed_bare_face": "each element's outermost atom lies at a depth of 0.0 Å for Br and 1.6 Å for Cd", "hse06_gap_eV": 3.89, "r2scan_rvv10_gap_without_spin_orbit_coupling_eV": 3.42, "spin_orbit_coupling_included": true, "bare_ionisation_energy_eV": 7.82, "bare_electron_affinity_eV": 3.94}, "film": {"formula": "Cr", "space_group": "Im-3m", "lattice_lengths_A": [2.951, 2.951, 2.951], "face": "(100)", "cells_in_the_ending": 1, "outer_planes_before_relaxing": "Cr, Cr at 1.5 Å, Cr at 3.0 Å", "space_group_note": "The group is that without the spins. The cell was relaxed in a magnetic order of lower symmetry.", "note": "The lattice lengths are the unstrained crystal's, and the bare levels the strained film's.", "bare_work_function_eV": 3.82}, "fit": "5 cells of Cr(100) on 3 of CdBr₂(0001), with [011] along [11-20], in 41.4 Å² and 76 atoms; the film is strained by −0.6% and −4.4% in the plane and +2.8% along its normal", "values": {"electron_barrier_eV": 0.32, "hole_barrier_eV": 3.57, "work_of_separation_J_per_m2": 0.59, "shortest_distance_across_A": 2.63, "interface_dipole_eV": -0.43}, "standard_errors": {}, "definitions": {"electron_barrier_eV": "The substrate's conduction edge less the Fermi level.", "hole_barrier_eV": "The Fermi level less the substrate's valence edge.", "work_of_separation_J_per_m2": "The energy to part the interface into two relaxed slabs, with the film still strained.", "shortest_distance_across_A": "The shortest distance between an atom of the substrate and one of the film.", "interface_dipole_eV": "How far joining raises the film's levels against the substrate's, from where a common vacuum level puts them."}, "search": ["the learned potential PET-MAD, with D3's dispersion, relaxed 32 placings, and has a work of separation of 0.64 J/m² for this one", "CdBr₂ ends, before relaxing and in one cell of its face, in Br, Cd at 1.6 Å", "Cr ends, before relaxing and in one cell of its face, in Cr, Cr at 1.5 Å, Cr at 3.0 Å", "this CdBr₂ is the 4H polytype, with four planes of anions to a repeat", "the potential has no spin, and was given V in place of Cr", "in the search, magnetic Cr kept its bulk's structure throughout"], "other_endings": [], "bonding": "shortest distance across 2.63 Å (Cr–Br, the film's atom first); contacts within 1.17 times their covalent radii and 0.7 Å of both atoms' shortest: Cr–Br 12.1 per nm² at 2.63–2.77 Å", "magnetism": ["bulk Cr is antiferromagnetic, with 2.7 µB on Cr, which came lowest from 3 collinear starts in VASP's r²SCAN before it was relaxed, by 293 meV for each magnetic atom; longer and non-collinear orders weren't tried, and the real crystal's may differ", "in our DFT code's spheres, which differ from VASP's, its magnetic atoms nearest the interface have 3.0 to 3.1 µB on Cr, against 3.2 µB on Cr at the bare face; inside the slab they have 2.4 µB on Cr", "Cr's cells are counted as magnetic ones, and its slab's moments needn't cancel", "with spins started as in the bulk, the joined cell has −0.3 µB, and its parts 0.0"], "moments_of_the_structures_atoms_bohr_magnetons": [-0.0, -0.0, -0.0, -0.0, -0.0, -0.0, 0.0, -0.0, 0.0, 0.01, 0.02, 0.01, -0.0, -0.0, -0.0, -0.0, -0.0, -0.0, -0.0, -0.0, 0.0, 0.08, 0.22, 0.02, -0.0, -0.0, -0.0, -0.0, -0.0, -0.0, -0.0, -0.0, 0.0, 0.05, 0.02, 0.03, -3.22, 2.57, -2.39, 2.36, -2.33, 2.33, -2.46, 3.05, -3.22, 2.57, -2.39, 2.36, -2.32, 2.31, -2.47, 3.06, -3.22, 2.57, -2.4, 2.36, -2.33, 2.32, -2.48, 3.06, -3.22, 2.57, -2.39, 2.36, -2.33, 2.32, -2.45, 3.0, -3.22, 2.57, -2.39, 2.36, -2.32, 2.33, -2.44, 3.01], "structure": {"cell_A": [[3.99, 0.0, 0.0], [-1.995, 10.366, 0.0], [0.0, 0.0, 50.4]], "symbols": "Br Cd Br Br Cd Br Br Cd Br Br Cd Br Br Cd Br Br Cd Br Br Cd Br Br Cd Br Br Cd Br Br Cd Br Br Cd Br Br Cd Br Cr Cr Cr Cr Cr Cr Cr Cr Cr Cr Cr Cr Cr Cr Cr Cr Cr Cr Cr Cr Cr Cr Cr Cr Cr Cr Cr Cr Cr Cr Cr Cr Cr Cr Cr Cr Cr Cr Cr Cr", "substrate_atoms": 36, "positions_from_the_learned_potential_A": [[0.0, 2.3, 7.63], [2.0, 1.15, 9.19], [2.0, 10.36, 10.75], [2.0, 1.15, 13.89], [-0.0, 2.3, 15.46], [0.0, 0.0, 17.03], [-0.0, 2.3, 20.2], [2.0, 1.15, 21.77], [0.0, 0.0, 23.34], [1.93, 1.14, 26.42], [-0.06, 2.28, 27.9], [1.92, 10.36, 29.67], [2.0, 5.75, 7.63], [0.0, 4.6, 9.19], [2.0, 3.45, 10.75], [-0.0, 4.61, 13.89], [2.0, 5.76, 15.46], [2.0, 3.46, 17.03], [2.0, 5.76, 20.2], [-0.0, 4.61, 21.77], [2.0, 3.46, 23.34], [0.04, 4.6, 26.48], [2.03, 5.75, 28.02], [2.12, 3.35, 29.81], [0.0, 9.21, 7.63], [2.0, 8.06, 9.19], [0.0, 6.91, 10.75], [2.0, 8.06, 13.89], [-0.0, 9.21, 15.46], [-0.0, 6.91, 17.03], [-0.0, 9.21, 20.2], [2.0, 8.06, 21.77], [-0.0, 6.91, 23.34], [2.03, 8.03, 26.42], [0.04, 9.18, 27.88], [0.02, 7.0, 29.84], [3.2, 2.09, 42.77], [1.21, 2.09, 41.26], [3.2, 2.09, 39.74], [1.21, 2.09, 38.22], [3.2, 2.09, 36.71], [1.21, 2.09, 35.19], [3.2, 2.09, 33.67], [1.21, 2.09, 32.16], [-0.79, 6.24, 42.77], [1.21, 6.24, 41.26], [-0.79, 6.24, 39.74], [1.21, 6.24, 38.22], [-0.79, 6.24, 36.71], [1.21, 6.24, 35.19], [-0.79, 6.24, 33.67], [1.21, 6.24, 32.16], [1.21, 4.16, 42.77], [-0.79, 4.16, 41.26], [1.21, 4.16, 39.74], [-0.79, 4.16, 38.22], [1.21, 4.16, 36.71], [-0.79, 4.16, 35.19], [1.21, 4.16, 33.67], [-0.79, 4.16, 32.16], [1.21, 0.02, 42.77], [3.2, 0.02, 41.26], [1.21, 0.02, 39.74], [3.2, 0.02, 38.22], [1.21, 0.02, 36.71], [3.2, 0.02, 35.19], [1.21, 0.02, 33.67], [3.2, 0.02, 32.16], [1.21, 8.31, 42.77], [-0.79, 8.31, 41.26], [1.21, 8.31, 39.74], [-0.79, 8.31, 38.22], [1.21, 8.31, 36.71], [-0.79, 8.31, 35.19], [1.21, 8.31, 33.67], [-0.79, 8.31, 32.16]], "relaxed_positions_A": [[0.0, 2.3, 7.63], [2.0, 1.15, 9.19], [2.0, 10.36, 10.75], [2.0, 1.15, 13.89], [0.0, 2.3, 15.46], [0.0, 0.0, 17.03], [0.0, 2.3, 20.2], [2.0, 1.15, 21.77], [0.0, 0.0, 23.34], [1.87, 1.13, 26.59], [-0.12, 2.35, 28.05], [1.88, 10.4, 29.73], [2.0, 5.75, 7.63], [0.0, 4.6, 9.19], [2.0, 3.45, 10.75], [0.0, 4.61, 13.89], [2.0, 5.76, 15.46], [2.0, 3.46, 17.03], [2.0, 5.76, 20.2], [0.0, 4.61, 21.77], [2.0, 3.46, 23.34], [-0.07, 4.47, 26.4], [1.93, 5.75, 27.99], [2.03, 3.31, 29.95], [0.0, 9.21, 7.63], [2.0, 8.06, 9.19], [0.0, 6.91, 10.75], [2.0, 8.06, 13.89], [0.0, 9.21, 15.46], [0.0, 6.91, 17.03], [0.0, 9.21, 20.2], [2.0, 8.06, 21.77], [0.0, 6.91, 23.34], [2.0, 8.17, 26.45], [0.0, 9.13, 28.05], [-0.1, 7.15, 30.02], [3.23, 2.1, 42.8], [1.24, 2.1, 41.28], [3.23, 2.1, 39.77], [1.24, 2.1, 38.25], [3.24, 2.1, 36.76], [1.24, 2.1, 35.27], [3.24, 2.1, 33.77], [1.27, 2.12, 32.3], [-0.76, 6.24, 42.8], [1.24, 6.24, 41.28], [-0.76, 6.24, 39.77], [1.24, 6.24, 38.25], [-0.76, 6.25, 36.77], [1.24, 6.25, 35.28], [-0.76, 6.24, 33.79], [1.21, 6.26, 32.3], [1.24, 4.17, 42.8], [-0.76, 4.17, 41.28], [1.24, 4.17, 39.77], [-0.76, 4.17, 38.25], [1.24, 4.17, 36.77], [-0.76, 4.17, 35.28], [1.23, 4.18, 33.78], [-0.79, 4.17, 32.3], [1.24, 0.02, 42.8], [3.23, 0.02, 41.28], [1.24, 0.02, 39.77], [3.23, 0.02, 38.25], [1.24, 0.03, 36.77], [3.24, 0.03, 35.27], [1.25, 0.03, 33.77], [3.28, 0.02, 32.28], [1.24, 8.32, 42.8], [-0.76, 8.32, 41.28], [1.24, 8.32, 39.77], [-0.76, 8.32, 38.25], [1.24, 8.32, 36.77], [-0.75, 8.32, 35.28], [1.25, 8.32, 33.78], [-0.74, 8.29, 32.32]], "largest_force_eV_per_A": 0.033}, "run_times": ["structure search with the learned potential PET-MAD and D3 (76 atoms): 71 s on 16 vCPUs (AMD EPYC).", "r²SCAN+rVV10 potentials and edges of a bulk crystal in our DFT code (6 atoms): 5 s on 16 vCPUs (AMD EPYC).", "HSE06 band edges of a bulk crystal in our DFT code (6 atoms): 9 s on 16 vCPUs (AMD EPYC).", "r²SCAN+rVV10 relaxation of a slab in our DFT code, 3 runs (36 to 76 atoms): 21 to 1,512 s each on 16 vCPUs (AMD EPYC, Intel Xeon).", "r²SCAN+rVV10 single point of a slab in our DFT code (76 atoms): 173 s on 60 vCPUs (AMD EPYC).", "r²SCAN+rVV10 single point of a slab in our DFT code, 2 runs (36 to 40 atoms): 22 to 59 s each on 16 vCPUs (AMD EPYC)."]}